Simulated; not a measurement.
{"formula": "Sr2RhIrO8", "space_group": "P-1", "property": "orbital make-up of the electronic states", "method": {"name": "r²SCAN, with Löwdin's projections of the states", "program": "our DFT code", "known_error": "In our tests on 61 crystals, our DFT code and VASP agreed within 0.05 eV on a centre and 1 point on a share nine times in ten, but another choice of orbitals often changes a share by 10 to 60% of itself, and typically moves a centre by 0.1 eV, or by 0.3 for an early metal's d and 0.7 for a metal's p."}, "notes": ["Our DFT code projects the states on free atoms' orbitals, made orthogonal by Löwdin's method, and our own script averages over energy, so counts and shares are approximate.", "A shell's centre is the mean energy of the middle 80% of its filled states, over all its element's atoms, and its marks are the means around their 10% and 90% points. Its count includes its share of the bonds, so a formally empty shell has one too.", "What a shell has below the lowest energy that is counted, as in the 2s bands of N, O and F, is left out, so its count can be short.", "Energies are from the valence-band top, and states are counted down to −12 eV. A shell may have gaps between its marks, so its centre is a mean and needn't be a level. Weight in a distant band can pull a mark far out, and the centre too.", "The shares of the highest filled and the lowest empty state are means over any states that are degenerate with them. Those within 0.3 eV can differ, since a flatter band nearby can outweigh that state.", "The rest of the states lies in shells that aren't named, such as most elements' outer s, or in no orbital, as between the atoms. Most metals' empty p shells aren't projected on, so their neighbours' counts and shares take in part of that weight.", "The empty d shell of Sr is projected on for the shares, and not for the counts.", "The d shell of Sr is wide enough to take in part of the neighbours' states, so its weight in the filled states can be too high.", "These states are calculated without spin–orbit coupling, which would split Ir 5d, and could mix or swap the make-up of the band edges.", "The remaining notes are on the crystal's structure and ground state.", "The ground state's two gaps alone don't show whether spin–orbit coupling has inverted the bands.", "The magnetic orders were compared without spin–orbit coupling, which is strong on Rh, and can change which is lowest.", "r²SCAN can choose the wrong magnetic order, or give one to a crystal that really has none."], "caution": "The crystal's structure or ground state is in some doubt; see the notes after the results.", "structure": {"cell": {"a": 5.22, "b": 6.097, "c": 6.138, "alpha": 76.14, "beta": 69.93, "gamma": 74.52}, "sites": [["Sr", "2i", 0.3813, 0.8225, 0.3391], ["Rh", "1a", 0, 0, 0], ["Ir", "1c", 0, 0.5, 0], ["O", "2i", 0.1938, 0.0307, 0.6788], ["O", "2i", 0.2121, 0.6789, 0.0684], ["O", "2i", 0.2127, 0.5301, 0.6992], ["O", "2i", 0.2273, 0.1881, 0.0557]], "relaxed_in": "r²SCAN", "starting_structure": "a calculated one from the Alexandria database"}, "values": {"filled_shells": {"Rh 4d": {"electrons_per_atom": 6.7, "centre_eV": -3.95, "lower_mark_eV": -6.4, "upper_mark_eV": -0.6}, "Ir 5d": {"electrons_per_atom": 5.9, "centre_eV": -5.73, "lower_mark_eV": -7.2, "upper_mark_eV": -0.9}, "O 2p": {"electrons_per_atom": 4.8, "centre_eV": -3.04, "lower_mark_eV": -6.3, "upper_mark_eV": -1.0}}, "shares_within_0.3_eV_of_the_valence_band_top_percent": {"O 2p": 61, "Ir 5d": 30, "Rh 4d": 6, "Sr 4d": 1, "the rest": 2}, "shares_within_0.3_eV_of_the_conduction_band_bottom_percent": {"O 2p": 54, "Ir 5d": 39, "Sr 4d": 3, "Rh 4d": 1, "the rest": 3}, "shares_of_the_highest_filled_state_percent": {"O 2p": 63, "Ir 5d": 35, "Sr 4d": 1, "the rest": 2}, "shares_of_the_lowest_empty_state_percent": {"O 2p": 52, "Ir 5d": 42, "Sr 4d": 1, "the rest": 5}}, "ground_state": {"method": "r²SCAN", "program": "our DFT code", "energy_above_hull_meV_per_atom": 93, "magnetic_order": "antiferromagnetic"}, "notes_on_the_results": {"notes": ["The remaining notes are on the crystal's structure and ground state.", "Without a U, the gap in r²SCAN of a compound with moments on an open d shell can be several times too narrow."]}, "run_times": {"this_property": ["Our DFT code, r²SCAN single point with density of states, 2 runs (24 atoms, 96 k-points, 616-point k-mesh for the density of states, spin-polarised): 1.9 to 2.2 min each on 16 vCPUs (AMD EPYC).", "Of these, the runs added for the analysis of the shells (methods run: r²SCAN) used 35 vCPU-minutes.", "Of these, the runs added for the analysis of the band edges (methods run: r²SCAN) used 30 vCPU-minutes.", "A calculation may also rest on runs that weren't added for it."]}}